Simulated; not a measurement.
{"formula": "Fe2Pd3Pt", "space_group": "Cmcm", "property": "Bader charges", "method": {"name": "r²SCAN, with Bader's analysis of the density", "program": "our DFT code", "known_error": "In our tests on over 100 crystals, our DFT code's and VASP's mean charges of an element differed by 0.01 e in the median, and by about 0.3 e at most, in perchlorates, where our DFT code's match a calculation with all the electrons."}, "notes": ["Sites are numbered by element in the order of the structure's list, and are given only where an element's atoms differ by 0.05 e or more.", "A Bader charge is not an oxidation state: in a salt it's usually smaller, and in an alloy it also counts how the atoms share the space.", "Our own script averages the atoms' charges, and gives any maximum of the density on a bond between two like atoms of a non-metal or metalloid to those atoms.", "Electrons between the atoms, as in an electride, count as an atom's unless the density has a maximum there.", "The values leave out spin–orbit coupling.", "The remaining notes are on the crystal's structure and ground state.", "r²SCAN puts the magnetic metals Cr, Fe and Co too low in energy beside many of their compounds, so one that has been made can seem unstable, most of all where that element is among its competing phases.", "r²SCAN can give a metal moments that are too large, or that the real one lacks, and can choose the wrong order."], "structure": {"cell": {"a": 2.794, "b": 13.726, "c": 8.926}, "sites": [["Fe", "4a", 0, 0, 0], ["Fe", "4c", 0, 0.2062, 0.25], ["Pd", "4c", 0, 0.8657, 0.25], ["Pd", "8f", 0, 0.3362, 0.5088], ["Pt", "4c", 0, 0.5411, 0.25]], "relaxed_in": "r²SCAN", "starting_structure": "a calculated one from the Alexandria database"}, "values": {"mean_charges_e": {"Fe": 0.81, "Pd": -0.3, "Pt": -0.71}, "charges_of_unlike_sites_e": {"Pd1": -0.25, "Pd2": -0.33}, "mean_basin_volumes_Å3": {"Fe": 10.4, "Pd": 15.6, "Pt": 18.1}}, "ground_state": {"method": "r²SCAN", "program": "our DFT code", "energy_above_hull_meV_per_atom": 16, "magnetic_order": "ferromagnetic"}, "notes_on_the_results": {"notes": ["The remaining notes are on the crystal's structure and ground state.", "The search of magnetic orders also led to another form, with space group Cmc2_1 and 14.27 Å³ per atom, which is 20 meV per atom lower, and which the energy above the hull doesn't count."]}, "run_times": {"this_property": ["Our DFT code, r²SCAN single point with Bader charges (12 atoms, 540 k-points, spin-polarised): 61 s on 16 vCPUs (AMD EPYC)."]}}